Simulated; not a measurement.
{"formula": "NaLiB2N2H10", "space_group": "P-1", "property": "point defect", "of": {"defect": "P on N's site", "site": ["N", "2i", 0.1078, 0.7573, 0.1429]}, "method": {"name": "r²SCAN supercell at one k-point, searched from several starting structures in PBEsol, relaxed in VASP, given its energies by single points in our DFT code, corrected for its size, and set against HSE06's band edges", "program": "VASP 6.6.1 for the supercells' structures, with our DFT code for their energies, our DFT code for the band edges and the permittivity, and pydefect 0.10.1 for the correction", "known_error": "This sort of defect wasn't checked systematically, but donors' levels deeper than 0.1 eV were 0.4 eV from measured ones on average, and anion vacancies' 0.6 eV; formation energies were 0.5 eV off for Schottky and Frenkel pairs, nearly all in halides, and a like calculation of neutral oxygen vacancies was 0.8 eV off. All those tests but the oxygen vacancies' had VASP's energies for the supercells, and not our DFT code's. The cells weren't relaxed again in our DFT code, which would usually change the energies only slightly."}, "notes": ["The remaining notes are on the crystal's structure and ground state.", "The gap in r²SCAN is typically 20 to 30% too narrow, by our tests."], "caution": "Some of these results are doubtful; see the notes after them.", "values": {"host_band_gap_eV": 5.56, "stable_charges": [2, 0], "transition_levels": [{"charges": "+2/0", "above_valence_band_eV": 1.55, "below_conduction_band_eV": 4.01}], "formation_energy_with_fermi_level_at_valence_band_top_eV": {"+2": null, "0": 0.48}, "formation_energy_with_fermi_level_in_mid_gap_eV": 0.48, "growth_for_these_energies": {"chemical_potentials_from_elements_at_0_K_eV": {"P": -0.43, "N": -1.28}, "in_equilibrium_with": ["the phases into which the crystal would decompose, in its place", "solid BN from the Materials Project", "solid NH₃ from the Materials Project", "solid LiNH₂ from the Materials Project", "solid Li(NH₃)BH₄ from the Materials Project", "solid Li₃P from the Materials Project"]}}, "structure": {"cell": {"a": 5.056, "b": 7.147, "c": 8.777, "alpha": 102.55, "beta": 101.36, "gamma": 109.6}, "sites": [["Na", "2i", 0.1476, 0.268, 0.4813], ["Li", "2i", 0.4907, 0.061, 0.8697], ["B", "2i", -0.0366, 0.8717, 0.2478], ["B", "2i", 0.3551, 0.6894, 0.6967], ["N", "2i", 0.1078, 0.7573, 0.1429], ["N", "2i", 0.4883, 0.2214, 0.1163], ["H", "2i", 0.0452, 0.9756, 0.7941], ["H", "2i", -0.0232, 0.6825, 0.0262], ["H", "2i", 0.0974, 0.5725, 0.6704], ["H", "2i", 0.1159, 0.9365, 0.3904], ["H", "2i", 0.1325, 0.6419, 0.1868], ["H", "2i", 0.2677, 0.1704, 0.0979], ["H", "2i", 0.2911, 0.2366, 0.7577], ["H", "2i", 0.3625, 0.8316, 0.6373], ["H", "2i", 0.4738, 0.5898, 0.6231], ["H", "2i", 0.5394, 0.341, 0.0678]], "relaxed_in": "r²SCAN", "starting_structure": "a calculated one from the Open Quantum Materials Database"}, "ground_state": {"method": "r²SCAN", "program": "our DFT code", "energy_above_hull_meV_per_atom": 34, "magnetic_order": "none"}, "notes_on_the_results": {"notes": ["Charges from +2 to −2 were calculated, in a supercell of 128 atoms whose images lie 10.0 Å apart. There, at one mean-value k-point, away from Γ, VASP relaxed 15 defect structures with PBEsol, and then, with r²SCAN, the best at each charge that the defect held. A relaxation stops, often at its first step in the second functional, once it is predicted to gain under 4 meV more in the first or 8 meV in the second, and that gain is counted. One that runs out of steps may have up to 50 meV left. The size correction (after Kumagai and Oba) uses a static permittivity of 3.9 to 5.5 by axis. Of two sites it is on the one that is lowest at a charge of 0, by 0.11 eV in PBEsol. Its other charges were started only there, and on another site its levels may differ.", "Aligned by the mean electrostatic potential, HSE06's valence-band top lies 0.64 eV below r²SCAN's, and its conduction-band bottom 0.32 eV above r²SCAN's, whose gap is 4.59 eV with the supercell's settings. Unless it is said below, a deep level stays put while those edges move, so its depth changes by that edge's shift.", "The formation energies and levels are from single points in our DFT code with r²SCAN, at the same k-point, on the structures that VASP relaxed: the perfect cell's and the defect's at charges of +2, +1 and 0, and also as the trapped hole distorts it. The elements' energies are our DFT code's too, as the chemical potentials are. The structures, the spins, the orbitals that decide which states count and the relaxation that follows a capture are VASP's. So are r²SCAN's own gap and band edges above.", "The level (+2/0) takes more than one electron at once (negative U), and there the charge +1 lies 0.33 eV higher with its hole self-trapped (and its self-interaction taken out).", "At a charge of 0, it has 2 H at 1.39 Å, where N had 2 H at 1.02 Å, and lies 0.3 Å off the site, and 2 H atoms have moved 0.6 to 0.7 Å away from the defect's site. At a charge of +2, it has 3 H at 1.41 Å, where N had 2 H at 1.02 Å, and lies 0.5 Å off the site, and one Li atom has moved 1.8 Å away from the defect's site.", "By these energies the crystal can't form from H₂ and N₂ at 1000 K and 1 bar (−0.71 eV for H and −1.03 eV for N), so, of the growths that its competing phases allow, the one that needs the least of those gases is taken, whether or not it is the best. These energies put the crystal 34 meV per atom above its competing phases of other formulas, so it is taken as level with them, which narrows the chemical potentials' range or fixes them.", "The following capture's numbers are only for information, and aren't settled, since one of its two states is never stable. At a charge of +1 the defect can capture an electron from the conduction-band bottom, which frees 4.34 eV. The atoms then move, by 4.8 amu^½ Å in mass-weighted distance, and give 1.73 eV to phonons, so the emission peaks at 2.61 eV. Of that relaxation, 0.36 eV is the correction for the cell's size, mostly for the ions' polarisation beyond it. The motion and its forces are only those within the cell. By the forces that set off that motion, the phonons' mean energy is 112 meV, and so the Huang–Rhys factor is 15. That makes the band 1.04 eV wide at half its height in the cold, and 1.05 eV at 300 K. The two states' parabolas cross 0.99 eV up, which is the classical barrier to capture without light. Any error in HSE06's gap passes into these energies. This capture is at the level (+1/0), 1.22 eV above the valence-band top and 4.34 eV below the conduction-band bottom. That isn't among the levels above, since the state at a charge of +1 misses being stable by 0.33 eV where it comes nearest. In that state the hole traps itself. 38% of its orbital is on one P, with 16% on one B, 14% on one H and 12% on one N, up to 4.5 Å away. The P's 2 bonds to H, of 1.39 Å, lengthen by 0.01 Å, and its bond to B, of 1.95 Å, hardly changes. The P moves 0.24 Å relative to those neighbours. Of the atoms that hold it, one B and one P close from 4.18 to 3.50 Å.", "With the Fermi level at the valence-band top, the formation energy is −0.74 eV at a charge of +1. By these runs that charge is never stable.", "With the Fermi level near enough to the valence-band top its energy is below zero, so it would form until it had pushed the Fermi level back. The supercell's shape and volume were held, and the strain around this P reaches its images, so the formation energies may be too high or too low.", "The size correction reaches 1.5 eV, so the energy at a charge of +2 is less sure. An electron that might trap itself beside it wasn't sought. Only the nearest neighbours are listed, so longer bonds may be left out. HSE06 often makes so wide a gap too narrow, by a few tenths of an eV or, in the widest, by over 2 eV, so levels may lie further from one edge or both than is given, and one just inside the true gap may be missed. The edges' error also passes into the formation energies of charged states, and of those with a shallow or localised carrier.", "At one or more charges, the potentials at the distant atoms, on which the correction for the supercell's size is aligned, disagree among themselves. So that correction is unusually uncertain there, and the values that it's likeliest to spoil aren't given.", "The remaining notes are on the crystal's structure and ground state.", "Learned potentials relaxed some other structures of this formula and put them higher, and DFT didn't calculate them, so one may still be lower."]}, "run_times": {"this_property": ["Our DFT code, r²SCAN single point (32 atoms, 48 k-points): 3 s on 16 vCPUs (AMD EPYC).", "Our DFT code, HSE06 single point with band energies (32 atoms, 24 k-points, bands at 1 k-point): 50 s on 16 vCPUs (Intel Xeon).", "Our DFT code, r²SCAN single point with band energies (32 atoms, 72 k-points, bands at 4 k-points): 7 s on 16 vCPUs (Intel Xeon).", "Our DFT code, r²SCAN DFPT Γ-point phonons, permittivity and Born charges with their ground state (32 atoms, 48 k-points, further k-points of its own for the field's response): 49 s on 16 vCPUs (AMD EPYC).", "pydefect, finite-size charge corrections, 30 runs: 2 to 7 s each on 4 vCPUs, summing to 1.9 min.", "Our DFT code, r²SCAN single point, 5 runs (128 atoms, 1 k-point): from 58 s (charged cell) to 1.9 min (spin-polarised, charged cell) on 4 vCPUs (Intel Xeon), summing to 6.5 min.", "Our DFT code, r²SCAN single point with band energies (32 atoms, 72 k-points, bands at 14 k-points): 60 s on 4 vCPUs (Intel Xeon).", "Its runs, timed or not, include those on the perfect crystal, and any on an element, but not those behind its hull of competing phases."]}}